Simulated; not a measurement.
{"formula": "La3Zn2", "space_group": "I4/mmm", "property": "electric field gradients and quadrupole couplings", "method": {"name": "r²SCAN", "program": "dft", "known_error": "These runs use the DFT code's usual PAW data, as the ground state did."}, "notes": ["The gradients are for atoms at rest. Vzz is the tensor's principal value of largest size. A coupling is the size of eQVzz/h, for the isotope's tabulated quadrupole moment Q (Stone, IAEA, INDC(NDS)-0833, 2021). A site's number counts its element's sites in the structure's order.", "The gradients are those of the magnetic state, whose order, uneven filling of the orbitals or slight distortion can give a site a gradient or an asymmetry that the structure's symmetry forbids. Where it makes a site's atoms differ, the largest is given. An NQR line leaves out the hyperfine field of that order, which would split it."], "caution": "Some of these results are doubtful; see the notes after them.", "structure": {"cell": {"a": 3.815, "c": 19.709}, "sites": [["La", "2a", 0, 0, 0], ["La", "4e", 0, 0, 0.1824], ["Zn", "4e", 0, 0, 0.4049]], "relaxed_in": "r²SCAN", "starting_structure": "a calculated one from the Alexandria database"}, "values": {"sites": {"La1": {"Vzz_1e21_V_per_m2": 6.95, "asymmetry": 0.0, "Vzz_axis": "along c (towards a neighbouring La)", "isotope": "139La", "quadrupole_coupling_size_MHz": 34.6, "highest_NQR_line_MHz": 7.42}, "La2": {"Vzz_1e21_V_per_m2": 5.11, "asymmetry": 0.0, "Vzz_axis": "along c", "isotope": "139La", "quadrupole_coupling_size_MHz": 25.4, "highest_NQR_line_MHz": 5.45}, "Zn": {"Vzz_1e21_V_per_m2": -0.21, "asymmetry": 0.0, "isotope": "67Zn", "quadrupole_coupling_size_MHz": 0.615, "highest_NQR_line_MHz": 0.185}}}, "ground_state": {"method": "r²SCAN", "program": "dft", "energy_above_hull_meV_per_atom": 4, "magnetic_order": "ferrimagnetic", "kind_of_order_is_decided_in_this_method": false}, "notes_on_the_results": {"notes": ["At Zn, a coarser mesh of k-points may change the gradient by up to a quarter, or by 0.04 × 10²¹ V/m² where it is small.", "The remaining notes are on the crystal's structure and ground state.", "The magnetic order is undecided, since the lowest states are too close to rank with confidence. DFT often gives a metal weak moments that the real one lacks, so this one's may not be real."]}, "run_times": {"this_property": ["r²SCAN single point with electric field gradients (5 atoms, 2,700 k-points, spin-polarised): 7.2 min on 4 vCPUs (Intel Xeon).", "r²SCAN single point with electric field gradients on a coarser k-mesh as a check (5 atoms, 1,600 k-points, spin-polarised): 96 s on 4 vCPUs (Intel Xeon).", "Together these used 35 vCPU-minutes."]}}